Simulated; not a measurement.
{"formula": "YAlGeO5", "space_group": "Pbam", "property": "vacancy", "of": {"defect": "O vacancy", "site": ["O", "4h", 0.1542, 0.0693, 0.5], "charge": 0}, "method": {"name": "r²SCAN supercell, relaxed in a fixed cell", "program": "dft", "known_error": "In 25 pure metals the vacancy's energy was 0.3 eV from the measured one on average and up to 1.1 eV off, and O's in twelve oxides 0.8 eV and up to 1.9; no alloy or metallic compound was checked, and of magnetic compounds only two oxides, whose O vacancies were 0.3 and 0.9 eV too high."}, "notes": ["It is in a supercell of 128 atoms that repeats every 11.2 Å.", "In the compound the chemical potential of O is at most its element's, and wherever it is lower, the vacancy costs less by as much.", "Only the neutral defect was calculated, though in a crystal with a gap a charged one may cost less.", "An element's sites are numbered in the order in which the structure lists them.", "The remaining notes are on the crystal's structure and ground state.", "The gap in r²SCAN is typically 20 to 30% too narrow, by our tests."], "structure": {"cell": {"a": 7.242, "b": 8.335, "c": 5.611}, "sites": [["Y", "4g", 0.1427, 0.3261, 0], ["Al", "4e", 0, 0, 0.2497], ["Ge", "4h", 0.1194, 0.6441, 0.5], ["O", "4f", 0, 0.5, 0.2861], ["O", "4g", 0.1614, 0.0534, 0], ["O", "4h", 0.1542, 0.0693, 0.5], ["O", "8i", 0.1058, 0.7875, 0.2545]], "relaxed_in": "r²SCAN", "starting_structure": "a calculated one from the Materials Project"}, "values": {"formation_energy_with_its_atom_put_in_its_element_eV": 4.75, "the_same_with_no_atom_moved_eV": 5.81, "element_as": "O₂ molecules", "change_of_net_moment_muB": 0.0}, "ground_state": {"method": "r²SCAN", "program": "dft", "energy_above_hull_meV_per_atom": 0, "magnetic_order": "none"}, "notes_on_the_results": {"notes": ["Of the sites that DFT relaxed, the cheapest is O3.", "Relaxing moves the nearest atoms: 1 Ge by 0.34 Å inwards; 2 Al by 0.10 Å outwards.", "The crystal's gap in r²SCAN is 4.83 eV, and the vacancy leaves 2.0 electrons in it, about 1.1 eV above the valence band.", "A learned potential (PET-OMat) gave DFT its first guesses, and found no other low minimum by pushing the atoms around this vacancy. From the undistorted crystal, DFT reached the same energy. Also relaxed: O4, 0.26 eV higher (its largest move is Ge's 0.24 Å and its highest filled level lies about 1.5 eV above the valence band); O1, 0.59 eV higher (its largest move is O's 0.20 Å and its highest filled level lies about 1.5 eV above the valence band); O2, 2.36 eV higher (its largest move is Al's 0.03 Å and its highest filled level lies about 3.0 eV above the valence band)."]}, "run_times": {"this_property": ["The learned potential PET-OMat, relaxations of a supercell with a vacancy (127 atoms, 4 defect positions): 2.1 min on 16 vCPUs (AMD EPYC).", "r²SCAN relaxation in a fixed cell, 7 runs (4 k-points): from 28 s (128 atoms, 5 steps) to 46 s (127 atoms, 7 steps) on 16 vCPUs (AMD EPYC), summing to 4.6 min.", "r²SCAN single point, 17 runs (127 atoms): from 19 s (4 k-points) to 50 s (16 k-points) on 16 vCPUs, summing to 9.7 min.", "r²SCAN single point, 2 runs (32 atoms): 12 s (16 k-points) and 24 s (64 k-points) on 4 vCPUs (AMD EPYC).", "Together these used 4.4 vCPU-hours.", "Its runs, timed or not, include those on the perfect crystal, but not any shared ones behind its element's energy."]}}